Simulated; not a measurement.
{"formula": "Cu2CdSi0.25Ge0.75S4", "space_group": "Pmn2_1", "property": "random alloy", "of": {"alloy": "Cu2CdSi1-xGexS4", "x": 0.75}, "method": {"name": "r²SCAN on a special quasirandom cell of 128 atoms, at 0 K and without the entropy of mixing; the gap is HSE06's without spin–orbit coupling, self-consistent on one k-point, plus what a dense mesh adds in the end members, and with degenerate band edges averaged", "program": "The DFT code, and icet 4.0 for the arrangement", "known_error": "In our tests on 80 compounds of Cu or Ag, HSE06 missed the measured gap by 0.35 eV on average, and was usually too narrow."}, "notes": ["In our tests two codes' mixing energies differed by up to 1.3 meV per atom, which here would be 0.06 eV in the interaction parameter.", "The cell holds only 4 Si atoms, so it is a rough stand-in for a random alloy, above all for the bowing.", "The distances are means over each shared site's 4 nearest atoms."], "values": {"band_gap_eV": 1.82, "band_gap_with_spin_orbit_eV": 1.81, "gap_type": "direct", "valence_top_at": "Γ", "conduction_bottom_at": "Γ", "bowing_at_this_x_eV": 0.13, "end_members_gaps_in_this_structure_eV": {"Cu2CdSiS4": 2.34, "Cu2CdGeS4": 1.68}, "mixing_energy_meV_per_atom": 0.6, "interaction_parameter_eV_per_shared_site": 0.025, "formation_energy_eV_per_atom": -0.55, "density_g_per_cm3": 4.54, "volume_Å3_per_atom": 19.62, "volume_above_vegards_law_percent": 0.0, "mean_nearest_neighbour_distances_Å": {"Si–S": 2.15, "Ge–S": 2.25}}, "structure": {"cell": {"a": 7.678, "b": 6.511, "c": 6.279}, "sites": [["Cu", "4b", 0.2492, 0.1728, 0], ["Cd", "2a", 0, 0.3436, 0.498], [{"Si": 0.25, "Ge": 0.75}, "2a", 0, 0.6782, 0.9953], ["S", "2a", 0, 0.3483, 0.9032], ["S", "2a", 0, 0.7058, 0.3483], ["S", "4b", 0.2287, 0.8435, 0.8636]], "relaxed_in": "r²SCAN", "starting_structure": "one between the relaxed Cu2CdSiS4 and Cu2CdGeS4, both begun in the structure of Cu2CdSiS4, which is a calculated one from the Materials Project"}, "ground_state": {"method": "r²SCAN", "program": "dft", "energy_above_hull_meV_per_atom": 1}, "notes_on_the_results": {"notes": ["The structure is the supercell's average, in Cu2CdSiS4's symmetry, and the atoms lie up to 0.09 Å from its sites. A learned potential took the relaxation's first steps, and DFT finished it.", "The formation energy is relative to fcc Cu, hcp Cd, diamond Ge, diamond Si and orthorhombic S₈."]}, "run_times": {"this_property": ["r²SCAN single point, 2 runs (16 atoms): 42 s (36 k-points, spin-polarised) and 49 s (120 k-points) on 4 vCPUs (Intel Xeon).", "r²SCAN relaxation (16 atoms, 36 k-points, 5 steps): 17 s on 4 vCPUs (AMD EPYC).", "r²SCAN single point with band energies (16 atoms, 36 k-points, bands at 72 k-points): 19 s on 16 vCPUs (Intel Xeon).", "r²SCAN single point with band energies (16 atoms, 36 k-points, bands at 4 k-points): 21 s on 4 vCPUs (Intel Xeon).", "The learned potential PET-MAD, first guess at the structure, which DFT may not use (16 atoms): 10 s on 4 vCPUs (Intel Xeon).", "r²SCAN single point, 5 runs (16 atoms): from 25 s (36 k-points, spin-polarised) to 37 s (64 k-points) on 4 vCPUs (AMD EPYC), summing to 2.7 min.", "r²SCAN relaxation, 2 runs (4 steps): 13 s (16 atoms, 72 k-points) and 2.5 min (128 atoms, 2×2×2 k-mesh) on 16 vCPUs (AMD EPYC).", "r²SCAN single point with band energies, 2 runs: 21 s (16 atoms, 72 k-points, bands at 95 k-points) and 37 s (128 atoms, 1 k-point, bands at 2 k-points) on 16 vCPUs (AMD EPYC).", "r²SCAN single point with band energies, 3 runs (16 atoms): from 11 s (8 k-points, bands at 2 k-points) to 22 s (72 k-points, bands at 4 k-points) on 4 vCPUs (AMD EPYC), summing to 47 s.", "The learned potential PET-MAD, relaxations of the shaken end members, with the choice of their supercell (128 atoms): 59 s on 4 vCPUs (Intel Xeon).", "HSE06 single point with band energies, 4 runs (16 atoms, bands at 2 k-points): from 26 s to 44 s (both of those: 54 k-points) on 16 vCPUs (AMD EPYC), summing to 2.2 min.", "icet and the learned potential PET-MAD, search for a special quasirandom structure, and its relaxation to start DFT from (128 atoms): 43 s on 4 vCPUs (AMD EPYC).", "r²SCAN+SOC single point with band energies, 2 runs (16 atoms, 8 k-points, bands at 2 k-points): 33 to 34 s each on 4 vCPUs (AMD EPYC).", "HSE06 single point with unfolded bands (128 atoms, 1 k-point, bands at 2 k-points): 56 min on 32 vCPUs (AMD EPYC).", "Together these used 32 vCPU-hours.", "Its runs, timed or not, include those on its pure end members."]}}